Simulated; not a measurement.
{"formula": "CuNbF6", "space_group": "Fm-3m", "property": "Bader charges", "method": {"name": "r²SCAN, with Bader's analysis of the density", "program": "our DFT code", "known_error": "In our tests on over 100 crystals, our DFT code's and VASP's mean charges of an element differed by 0.01 e in the median, and by about 0.3 e at most, in perchlorates, where our DFT code's match a calculation with all the electrons."}, "notes": ["A Bader charge is not an oxidation state: in a salt it's usually smaller, and in an alloy it also counts how the atoms share the space.", "Our own script averages the atoms' charges, and gives any maximum of the density on a bond between two like atoms of a non-metal or metalloid to those atoms.", "The remaining notes are on the crystal's structure and ground state.", "r²SCAN puts Cu's and Ag's filled d levels too high, so such a compound's gap is typically 1 to 2 eV too narrow, and can close."], "structure": {"cell": {"a": 8.13}, "sites": [["Cu", "4a", 0, 0, 0], ["Nb", "4b", 0.5, 0.5, 0.5], ["F", "24e", 0.2643, 0, 0]], "relaxed_in": "r²SCAN", "starting_structure": "a calculated one from the Open Quantum Materials Database"}, "values": {"mean_charges_e": {"Cu": 1.02, "Nb": 3.09, "F": -0.69}, "mean_basin_volumes_Å3": {"Cu": 11.5, "Nb": 8.8, "F": 16.0}}, "ground_state": {"method": "r²SCAN", "program": "our DFT code", "energy_above_hull_meV_per_atom": 46, "magnetic_order": "none"}, "notes_on_the_results": {"notes": ["The basins leave out 13% of the cell, where the density is under 0.001 electrons per bohr³."]}, "run_times": {"this_property": ["Our DFT code, r²SCAN single point with Bader charges (8 atoms, 7×7×7 k-mesh): 7 s on 4 vCPUs (AMD EPYC)."]}}